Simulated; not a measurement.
{"material": "amorphous SiO₂/largely crystalline HfO₂ with an oxide layer of 75% Sn and 25% Ce", "family": "dipole layers between amorphous silica and largely crystalline hafnia", "design": {"dopant": "Sn", "codopant": "Ce", "share": 25}, "added_cations_1e14_per_cm2": {"Ce": 1.81, "Sn": 5.44}, "method": "Learned potentials made this structure. NEP89 quenched the two films, and PET-MAD relaxed them, and then, with every mass set to 25 u, melted the middle of the stack at 5000 K, held it at 3200 K for 4.5 ps, cooled it to 1400 K in 9 ps and then to 100 K, and relaxed it. r²SCAN at 500 eV (PAW, Γ point, dipole correction) then relaxed it for up to 12 steps, towards 0.12 eV/Å. Atoms tagged 0 stayed where the potentials put them, and those tagged 2 moved as one body. The undoped stacks' and crystalline oxides' values were calculated beforehand in the DFT code, with the same PAW files. A threshold shift is the vacuum step of a blank, which is the same stack with a layer of HfO₂, less this stack's.", "check_against_measurements": "This method missed its check: for six elements, differences between mean shifts were 0.32 V off, where 0.25 was allowed and predicting no change gives 0.44. That supports a large change's direction, and not its size. The other quantities are unchecked. No measured shift was compared for Ce. No measured shift was compared for Sn.", "limits": "There is no silicon channel, gate metal or fixed charge, and the layer was put at the interface by hand. The potentials have no explicit long-range electrostatics. PET-MAD's energies favour large dipoles more than r²SCAN's do, so it probably exaggerates differences between layers. The slab's free faces can set its gap. The melt's height is fixed by an assumed volume for each oxide, which the added thickness mostly repeats.", "note": "This is one small glass. Its step scatters from glass to glass by 0.6 to 1.2 V, depending on the layer, so only the mean of many is a prediction. A state's shares are as the DFT code divides it among the atoms, and another division would give other shares.", "zero_of_the_shifts": "The blank only adds HfO₂ to HfO₂, which should shift nothing, yet its vacuum step lies 0.26 ± 0.05 V from that of the stack with no layer, for an unknown cause. So the zero of these shifts is unsure by about that much, and those from the blank were mostly more negative than the measured ones. This layer's mean shift is negative from the blank and positive from the stack with no layer, so the calculation doesn't show which way it moves a threshold.", "threshold_shift_of_all_cells_V": {"mean": -0.17, "standard_error": 0.061, "cells": 120, "mean_from_the_stack_with_no_layer": 0.108}, "r2SCAN": {"vacuum_step_hafnia_less_silica_eV": -3.064, "slab_gap_eV": 0.941, "highest_filled_state_shares": {"Si": 0.04, "O": 0.95, "Hf": 0.0, "Sn": 0.01, "Ce": 0.0}, "lowest_empty_state_shares": {"Si": 0.0, "O": 0.03, "Hf": 0.0, "Sn": 0.0, "Ce": 0.96}, "threshold_shift_V": 1.591, "largest_force_left_eV_per_angstrom": 1.932, "dopants": {"Ce": {"effective_coordination_number": 3.33, "oxygen_bond_angstrom": 2.076, "share_of_its_oxygens_on_Si": 0.0, "share_of_its_oxygens_on_Hf": 0.71}, "Sn": {"effective_coordination_number": 5.21, "oxygen_bond_angstrom": 2.019, "share_of_its_oxygens_on_Si": 0.38, "share_of_its_oxygens_on_Hf": 0.52}}, "Si_O_Si_bridges": 42, "oxygens_on_one_Si": 12, "O_O_bonds": 0}, "structure_from_the_learned_potentials": {"cell_angstrom": [10.5, 10.5, 29.0], "elements": "Si Si O O O O O Si O O Si O O O Si O O O Si O O Si Si O O O O Si O O O O Si O Si O Si O Si O O O O O Si O Si Si Si O O Si Si O O O O O O Si O O O O O Si O Si Si O Si O O O O Hf O Hf Hf Hf O O O O O O Hf Hf Hf O O O Hf Hf Hf O O O O O Hf O O O O Hf Hf O O Hf O Hf O O O Hf Hf O O O Hf Hf O O Hf O Hf Hf O Hf O Hf O O O O O O O O O O O O O Sn Sn O O O Sn O O Ce O O Sn O Sn O O Sn O O O O Ce O", "tags": "000111010100000011001001000110110001111011011111100000000101101100010110222122122112112112122112112122221111222212121212121111222122111111112222111111111111111111111111", "positions_angstrom": [[7.484, 8.54, 6.002], [7.099, 0.85, 5.991], [1.597, 6.34, 5.66], [6.577, 0.619, 12.166], [6.655, 4.029, 14.109], [8.713, 1.0, 10.643], [4.735, 9.194, 8.669], [7.795, 7.735, 11.435], [6.748, 2.186, 5.124], [0.746, 0.399, 10.042], [2.865, 2.581, 6.127], [6.34, 3.605, 7.235], [8.898, 7.745, 6.049], [1.711, 3.65, 5.691], [1.023, 4.974, 6.302], [5.766, 0.5, 6.891], [9.271, 7.519, 18.094], [9.316, 4.062, 12.874], [5.43, 6.338, 5.766], [4.28, 2.982, 5.487], [6.726, 2.684, 10.688], [6.027, 9.98, 8.141], [9.657, 0.68, 7.821], [10.297, 4.677, 10.32], [5.428, 6.012, 7.381], [2.886, 7.628, 7.617], [1.308, 4.886, 7.904], [5.211, 4.609, 13.617], [5.209, 4.491, 11.99], [9.919, 5.189, 6.11], [6.558, 0.304, 9.435], [1.377, 4.562, 12.433], [6.574, 5.019, 8.018], [10.076, 2.051, 8.615], [5.82, 3.424, 5.694], [1.922, 3.374, 9.858], [7.112, 1.122, 10.72], [4.576, 8.864, 14.319], [1.821, 6.065, 11.967], [6.456, 7.503, 5.336], [3.454, 1.21, 10.1], [2.012, 5.983, 10.34], [7.07, 8.876, 7.55], [3.13, 6.577, 12.718], [5.718, 3.93, 10.561], [6.51, 4.998, 9.624], [10.489, 3.969, 11.812], [0.062, 8.439, 11.937], [9.671, 8.186, 9.129], [3.097, 2.569, 7.727], [2.08, 8.963, 5.531], [1.762, 10.338, 6.361], [2.645, 7.499, 6.012], [8.332, 1.097, 7.011], [2.472, 10.2, 7.805], [7.482, 9.965, 5.191], [10.321, 6.966, 8.06], [2.769, 8.78, 10.091], [4.007, 6.961, 5.323], [1.238, 4.801, 9.508], [8.963, 8.579, 12.261], [2.395, 1.121, 5.606], [9.418, 9.694, 8.544], [4.469, 3.561, 9.642], [0.201, 0.15, 6.691], [9.241, 6.435, 6.939], [7.943, 5.784, 7.631], [10.178, 1.549, 10.235], [3.154, 8.936, 8.539], [0.223, 8.277, 10.33], [3.227, 2.592, 9.332], [5.884, 4.93, 5.038], [5.648, 4.197, 21.945], [5.65, 7.698, 21.939], [8.175, 0.704, 22.139], [0.152, 7.675, 19.75], [8.172, 7.702, 22.136], [4.391, 0.697, 23.523], [5.595, 0.764, 19.815], [9.641, 4.2, 23.534], [2.921, 7.694, 22.13], [6.317, 8.39, 11.584], [4.06, 4.147, 18.16], [0.4, 0.71, 21.941], [4.28, 2.391, 20.086], [1.543, 5.941, 20.179], [4.392, 4.195, 23.528], [7.909, 9.188, 18.376], [6.299, 0.861, 16.525], [5.681, 2.449, 23.902], [0.152, 2.397, 11.513], [0.397, 4.198, 21.951], [9.641, 7.701, 23.523], [8.044, 5.935, 18.761], [0.246, 4.212, 19.723], [3.242, 2.443, 23.957], [9.532, 5.971, 20.154], [3.048, 5.966, 16.329], [0.433, 9.452, 23.886], [9.664, 2.237, 19.499], [1.809, 9.448, 22.418], [0.399, 7.696, 21.941], [2.925, 0.701, 22.132], [3.242, 9.445, 23.944], [1.598, 4.231, 18.159], [0.39, 0.678, 19.872], [5.374, 4.17, 19.837], [1.573, 2.537, 20.234], [8.491, 5.956, 23.956], [9.644, 0.702, 23.526], [5.652, 0.708, 21.943], [1.805, 2.448, 22.431], [2.62, 2.212, 16.394], [5.68, 9.449, 23.89], [4.279, 5.88, 20.094], [7.057, 5.95, 22.428], [2.6, 4.075, 15.72], [8.172, 4.201, 22.148], [4.776, 1.199, 17.927], [3.242, 5.95, 23.954], [5.372, 7.685, 19.852], [7.06, 9.452, 22.426], [4.319, 9.608, 19.782], [0.549, 6.979, 12.503], [2.967, 2.404, 18.48], [7.256, 0.71, 18.586], [4.39, 7.695, 23.518], [1.805, 5.945, 22.43], [8.494, 9.451, 23.954], [2.787, 9.236, 18.49], [0.431, 5.952, 23.902], [7.057, 2.452, 22.433], [0.86, 4.807, 15.266], [6.723, 7.531, 18.356], [6.81, 9.353, 20.239], [7.604, 2.298, 16.546], [6.786, 5.965, 20.358], [3.991, 7.598, 18.338], [9.307, 4.374, 18.226], [6.85, 2.555, 20.261], [8.493, 2.45, 23.962], [5.681, 5.949, 23.895], [0.433, 2.447, 23.905], [2.921, 4.197, 22.145], [6.76, 4.352, 18.36], [3.601, 7.141, 14.56], [2.297, 10.398, 11.083], [7.69, 6.266, 12.076], [3.196, 9.707, 16.611], [8.279, 7.698, 9.868], [8.098, 5.294, 13.705], [3.597, 0.092, 12.618], [1.441, 7.593, 18.162], [3.154, 0.273, 14.93], [3.888, 3.89, 14.257], [5.126, 0.869, 14.909], [2.916, 5.887, 18.509], [7.326, 9.685, 16.567], [8.024, 2.721, 18.424], [1.808, 0.631, 18.472], [1.539, 9.303, 20.278], [5.388, 9.692, 12.686], [1.792, 7.949, 14.995], [9.642, 9.629, 19.455], [8.926, 6.372, 15.112], [5.27, 6.118, 14.256], [0.346, 6.726, 15.863], [1.024, 9.615, 12.498]]}, "structure_after_r2SCAN": {"cell_angstrom": [10.5, 10.5, 29.0], "elements": "Si Si O O O O O Si O O Si O O O Si O O O Si O O Si Si O O O O Si O O O O Si O Si O Si O Si O O O O O Si O Si Si Si O O Si Si O O O O O O Si O O O O O Si O Si Si O Si O O O O Hf O Hf Hf Hf O O O O O O Hf Hf Hf O O O Hf Hf Hf O O O O O Hf O O O O Hf Hf O O Hf O Hf O O O Hf Hf O O O Hf Hf O O Hf O Hf Hf O Hf O Hf O O O O O O O O O O O O O Sn Sn O O O Sn O O Ce O O Sn O Sn O O Sn O O O O Ce O", "tags": "000111010100000011001001000110110001111011011111100000000101101100010110222122122112112112122112112122221111222212121212121111222122111111112222111111111111111111111111", "positions_angstrom": [[7.484, 8.54, 6.002], [7.099, 0.85, 5.991], [1.597, 6.34, 5.66], [6.802, 0.765, 12.093], [6.797, 3.642, 14.101], [8.855, 0.915, 10.588], [4.735, 9.194, 8.669], [8.033, 7.675, 11.598], [6.748, 2.186, 5.124], [0.925, 0.515, 10.116], [2.865, 2.581, 6.127], [6.34, 3.605, 7.235], [8.898, 7.745, 6.049], [1.711, 3.65, 5.691], [1.023, 4.974, 6.302], [5.766, 0.5, 6.891], [10.103, 7.383, 17.42], [9.624, 4.234, 13.197], [5.43, 6.338, 5.766], [4.28, 2.982, 5.487], [6.908, 2.673, 10.39], [6.027, 9.98, 8.141], [9.657, 0.68, 7.821], [10.392, 4.79, 10.42], [5.428, 6.012, 7.381], [2.886, 7.628, 7.617], [1.308, 4.886, 7.904], [5.409, 4.299, 13.551], [5.414, 4.238, 11.962], [9.919, 5.189, 6.11], [6.618, 0.238, 9.432], [1.573, 4.524, 12.42], [6.574, 5.019, 8.018], [10.076, 2.051, 8.615], [5.82, 3.424, 5.694], [1.918, 3.325, 9.853], [7.274, 1.122, 10.596], [4.895, 8.601, 14.191], [2.104, 5.975, 11.872], [6.456, 7.503, 5.336], [3.608, 1.269, 10.117], [2.204, 5.919, 10.258], [7.07, 8.876, 7.55], [3.467, 6.376, 12.599], [5.832, 3.871, 10.448], [6.542, 5.066, 9.622], [10.57, 4.053, 11.9], [0.328, 8.446, 11.843], [9.722, 8.183, 9.124], [3.097, 2.569, 7.727], [2.08, 8.963, 5.531], [1.762, 10.338, 6.361], [2.645, 7.499, 6.012], [8.332, 1.097, 7.011], [2.472, 10.2, 7.805], [7.482, 9.965, 5.191], [10.321, 6.966, 8.06], [2.824, 8.773, 10.109], [4.007, 6.961, 5.323], [1.286, 4.783, 9.496], [9.283, 8.484, 12.406], [2.395, 1.121, 5.606], [9.455, 9.695, 8.573], [4.493, 3.618, 9.606], [0.201, 0.15, 6.691], [9.241, 6.435, 6.939], [7.943, 5.784, 7.631], [10.272, 1.59, 10.225], [3.154, 8.936, 8.539], [0.362, 8.309, 10.255], [3.272, 2.618, 9.312], [5.884, 4.93, 5.038], [6.464, 3.933, 21.435], [6.466, 7.434, 21.428], [8.991, 0.44, 21.629], [0.886, 7.446, 19.258], [8.988, 7.438, 21.626], [5.207, 0.433, 23.012], [6.39, 0.514, 19.308], [10.457, 3.936, 23.024], [3.737, 7.43, 21.619], [6.613, 8.412, 11.782], [4.772, 3.936, 17.831], [1.216, 0.446, 21.431], [5.118, 2.112, 19.612], [2.313, 5.602, 19.755], [5.208, 3.931, 23.018], [8.718, 8.963, 17.827], [7.095, 0.62, 15.959], [6.497, 2.185, 23.392], [0.058, 2.482, 11.537], [1.213, 3.934, 21.441], [10.457, 7.437, 23.013], [8.814, 5.677, 17.876], [0.963, 3.956, 19.223], [4.058, 2.179, 23.447], [10.295, 5.746, 19.41], [3.634, 5.618, 16.031], [1.249, 9.188, 23.375], [10.427, 1.945, 18.977], [2.625, 9.184, 21.908], [1.215, 7.432, 21.43], [3.741, 0.437, 21.622], [4.058, 9.181, 23.433], [2.305, 3.966, 17.688], [1.183, 0.43, 19.385], [6.206, 3.957, 19.341], [2.356, 2.286, 19.751], [9.307, 5.692, 23.446], [10.46, 0.438, 23.015], [6.468, 0.444, 21.433], [2.621, 2.184, 21.921], [3.125, 2.053, 16.052], [6.496, 9.185, 23.38], [5.099, 5.66, 19.695], [7.873, 5.686, 21.917], [2.68, 3.996, 15.534], [8.988, 3.937, 21.638], [5.536, 0.945, 17.381], [4.059, 5.686, 23.443], [6.256, 7.404, 19.347], [7.876, 9.188, 21.916], [5.166, 9.359, 19.36], [0.887, 6.99, 12.411], [3.751, 2.168, 18.08], [7.996, 0.455, 18.011], [5.206, 7.431, 23.007], [2.621, 5.681, 21.92], [9.31, 9.187, 23.444], [3.601, 8.969, 18.16], [1.247, 5.688, 23.392], [7.873, 2.188, 21.923], [1.076, 5.028, 15.19], [7.529, 7.354, 17.792], [7.665, 9.103, 19.727], [8.401, 2.052, 15.994], [7.639, 5.7, 19.735], [4.835, 7.342, 17.883], [10.069, 4.019, 17.674], [7.678, 2.296, 19.737], [9.309, 2.186, 23.451], [6.497, 5.685, 23.384], [1.249, 2.183, 23.394], [3.737, 3.933, 21.635], [7.491, 4.051, 17.778], [3.961, 6.932, 14.406], [2.503, 10.427, 11.067], [7.964, 6.25, 12.335], [3.748, 9.399, 16.239], [8.432, 7.655, 10.013], [8.051, 5.132, 13.935], [3.85, 0.019, 12.575], [2.328, 7.353, 17.928], [3.585, 0.255, 14.81], [4.028, 3.72, 14.132], [5.73, 0.43, 14.48], [3.678, 5.684, 18.164], [8.188, 9.47, 15.975], [8.789, 2.449, 17.891], [2.648, 0.375, 18.055], [2.302, 9.095, 19.837], [5.77, 9.819, 12.82], [2.081, 7.661, 14.917], [10.431, 9.382, 18.944], [8.921, 5.902, 15.6], [5.64, 5.798, 14.164], [0.329, 6.887, 15.026], [1.246, 9.61, 12.482]]}, "run_times": ["melt and quench of 2 cells with the learned potential PET-MAD, 64 runs (168 atoms): 2,030 to 7,468 s each on 4 vCPUs (AMD EPYC, Intel Xeon).", "r²SCAN relaxation, 128 runs (168 atoms): 374 to 7,427 s each on 16 vCPUs (AMD EPYC, Intel Xeon).", "HSE06 single point, 3 runs (168 atoms): 549 to 1,929 s each on 16 vCPUs (AMD EPYC, Intel Xeon)."]}